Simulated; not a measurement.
{"formula": "Ba5Ti2N6", "space_group": "P-1", "property": "electric field gradients and quadrupole couplings", "method": {"name": "r²SCAN", "program": "dft", "known_error": "In our tests on 74 crystals, 83 quadrupole couplings of various elements lay typically 10% from the measured ones, and within 25% four times in five, though small ones can be far off."}, "notes": ["The gradients are for atoms at rest. Vzz is the tensor's principal value of largest size. A coupling is the size of eQVzz/h, for the isotope's tabulated quadrupole moment Q (Stone, IAEA, INDC(NDS)-0833, 2021). A site's number counts its element's sites in the structure's order.", "The remaining notes are on the crystal's structure and ground state.", "The gap in r²SCAN is typically 20 to 30% too narrow, by our tests."], "caution": "Some of these results are doubtful; see the notes after them.", "structure": {"cell": {"a": 6.545, "b": 9.454, "c": 9.835, "alpha": 106.36, "beta": 101.72, "gamma": 108.92}, "sites": [["Ba", "2i", 0.0368, 0.224, 0.047], ["Ba", "2i", 0.1589, 0.3626, 0.446], ["Ba", "2i", 0.1936, 0.4835, 0.8594], ["Ba", "2i", 0.207, 0.9463, 0.3972], ["Ba", "2i", 0.4247, 0.0905, 0.8753], ["Ti", "2i", 0.4451, 0.6529, 0.3081], ["Ti", "2i", 0.469, 0.7426, 0.7081], ["N", "2i", 0.2331, 0.7453, 0.795], ["N", "2i", 0.2431, 0.6625, 0.1493], ["N", "2i", 0.2549, 0.1987, 0.6659], ["N", "2i", 0.2632, 0.0665, 0.1767], ["N", "2i", 0.3744, 0.7174, 0.4964], ["N", "2i", 0.4557, 0.4369, 0.2733]], "relaxed_in": "r²SCAN", "starting_structure": "a calculated one from the Materials Project"}, "values": {"sites": {"Ba1": {"Vzz_1e21_V_per_m2": 20.7, "asymmetry": 0.91, "isotope": "137Ba", "quadrupole_coupling_size_MHz": 118, "highest_NQR_line_MHz": 66.6}, "Ba2": {"Vzz_1e21_V_per_m2": 17.5, "asymmetry": 0.92, "isotope": "137Ba", "quadrupole_coupling_size_MHz": 100, "highest_NQR_line_MHz": 56.6}, "Ba3": {"Vzz_1e21_V_per_m2": -21.2, "asymmetry": 0.99, "isotope": "137Ba", "quadrupole_coupling_size_MHz": 121, "highest_NQR_line_MHz": 69.7}, "Ba4": {"Vzz_1e21_V_per_m2": 7.49, "asymmetry": 0.37, "isotope": "137Ba", "quadrupole_coupling_size_MHz": 42.8, "highest_NQR_line_MHz": 21.9}, "Ba5": {"Vzz_1e21_V_per_m2": -14.5, "asymmetry": 0.94, "isotope": "137Ba", "quadrupole_coupling_size_MHz": 82.9, "highest_NQR_line_MHz": 47.1}, "Ti1": {"Vzz_1e21_V_per_m2": -1.97, "asymmetry": 0.7, "isotope": "49Ti", "quadrupole_coupling_size_MHz": 11.8, "highest_NQR_line_MHz": 2.39}, "Ti2": {"Vzz_1e21_V_per_m2": 1.58, "asymmetry": 0.25, "isotope": "49Ti", "quadrupole_coupling_size_MHz": 9.44, "highest_NQR_line_MHz": 2.01}, "N1": {"Vzz_1e21_V_per_m2": -2.54, "asymmetry": 0.32, "Vzz_axis": "towards a neighbouring Ti", "isotope": "14N", "quadrupole_coupling_size_MHz": 1.25, "highest_NQR_line_MHz": 1.04}, "N2": {"Vzz_1e21_V_per_m2": 2.57, "asymmetry": 0.98, "isotope": "14N", "quadrupole_coupling_size_MHz": 1.27, "highest_NQR_line_MHz": 1.26}, "N3": {"Vzz_1e21_V_per_m2": -2.58, "asymmetry": 0.48, "Vzz_axis": "towards a neighbouring Ti", "isotope": "14N", "quadrupole_coupling_size_MHz": 1.28, "highest_NQR_line_MHz": 1.11}, "N4": {"Vzz_1e21_V_per_m2": -3.18, "asymmetry": 0.72, "Vzz_axis": "towards a neighbouring Ti", "isotope": "14N", "quadrupole_coupling_size_MHz": 1.57, "highest_NQR_line_MHz": 1.46}, "N5": {"Vzz_1e21_V_per_m2": -3.19, "asymmetry": 0.3, "Vzz_axis": "at 17° to its shortest bond (to Ti)", "isotope": "14N", "quadrupole_coupling_size_MHz": 1.58, "highest_NQR_line_MHz": 1.3}, "N6": {"Vzz_1e21_V_per_m2": -2.14, "asymmetry": 0.35, "Vzz_axis": "towards a neighbouring Ti", "isotope": "14N", "quadrupole_coupling_size_MHz": 1.06, "highest_NQR_line_MHz": 0.884}}}, "ground_state": {"method": "r²SCAN", "program": "dft", "energy_above_hull_meV_per_atom": 0, "magnetic_order": "none"}, "notes_on_the_results": {"notes": ["By Löwdin's projections, N3's p orbital along the axis of Vzz holds 1.41 electrons, and the two across it 1.38 each on average; N4's p orbital along the axis of Vzz holds 1.42 electrons, and the two across it 1.37 each on average; N5's p orbital along the axis of Vzz holds 1.44 electrons, and the two across it 1.40 each on average. These counts move charge from anions to cations, so they compare only between sites with like neighbours, and to about 0.03 electron. So small an imbalance says little about the gradient.", "Where the asymmetry is near 1, Vzz's sign and axis say little."]}, "run_times": {"this_property": ["r²SCAN single point with electric field gradients (26 atoms, 80 k-points): 15 s on 16 vCPUs (AMD EPYC).", "r²SCAN single point (26 atoms, 80 k-points): 42 s on 16 vCPUs (Intel Xeon).", "Together these used 15 vCPU-minutes."]}}